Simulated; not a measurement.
{"formula": "SiSe", "space_group": "Cmc2_1", "property": "Pockels effect", "method": {"name": "r²SCAN perturbation theory for χ⁽²⁾, the Raman tensors and the Born charges, and r²SCAN+rVV10 finite displacements for the vibrations at Γ, in a clamped cell at 0 K and at low optical frequency", "program": "The DFT code, with our own scripts for combining those by Veithen, Gonze and Ghosez's formula", "known_error": "In our tests on three crystals whose gaps in r²SCAN are under 1.5 eV, CdSe's r was 0.9 times the measured one, GaAs's 1.4 times, and CuCl's had the wrong sign."}, "notes": ["r is in Voigt's notation, with x, y and z along a, b and c. Symmetry gives the entries that aren't listed, and all change sign in the inverted crystal.", "Each largest value is over all polarisations of the light and directions of the field. The field's sense, which isn't given, is the one that makes r positive, and its parts' signs follow that.", "A field E changes the refractive index n by −n³rE/2."], "caution": "The crystal's structure or ground state is in some doubt; see the notes after the results.", "values": {"largest_r_pm_per_V": 96.4, "largest_n3r_pm_per_V": 2494, "largest_n3r_over_the_permittivity_along_the_field_pm_per_V": 169, "of_the_largest_r": {"light_polarised": "along c", "field": "along c", "electrons_part_pm_per_V": 70.6, "ions_part_pm_per_V": 25.8, "clamped_permittivity_along_the_field": 15.0, "vibrations_that_give_most": [{"frequency_cm-1": 63, "part_pm_per_V": 25.0, "kinetic_energy": "67% on Si and 33% on Se"}]}, "of_the_largest_n3r_over_the_permittivity": {"light_polarised": "along c", "field": "at θ = 35° from z and φ = −90° from x", "refractive_index": 2.957, "r_pm_per_V": 79.1, "electrons_part_pm_per_V": 57.9, "ions_part_pm_per_V": 21.2, "clamped_permittivity_along_the_field": 12.1, "vibrations_that_give_most": [{"frequency_cm-1": 63, "part_pm_per_V": 20.5, "kinetic_energy": "67% on Si and 33% on Se"}]}, "r_pm_per_V": {"r33": 96.4, "r23": 5.42, "r51": 2.13, "r13": 2.04, "r42": 1.06}, "electrons_parts_pm_per_V": {"r33": 70.6, "r23": 1.23, "r51": 2.3, "r13": 2.42, "r42": 0.83}, "ions_parts_pm_per_V": {"r33": 25.8, "r23": 4.18, "r51": -0.17, "r13": -0.38, "r42": 0.24}, "refractive_indices_for_light_polarised": {"along a": 2.884, "along b": 2.423, "along c": 2.957}}, "structure": {"cell": {"a": 3.506, "b": 14.032, "c": 3.967}, "sites": [["Si", "4a", 0, 0.0457, 0], ["Se", "4a", 0, 0.3493, 0.4433]], "relaxed_in": "r²SCAN+rVV10", "starting_structure": "a calculated one from the Alexandria database"}, "ground_state": {"method": "r²SCAN+rVV10", "program": "dft", "energy_above_hull_meV_per_atom": 47, "magnetic_order": "none"}, "notes_on_the_results": {"notes": ["The electrons' response keeps r²SCAN's own gap, which is about 0.6 eV on its k-mesh, though a mesh can miss the band edges. The cell is clamped, as above its acoustic resonances, so the part that a piezoelectric strain adds is left out.", "The product n³r is largest for about the same light and field as r.", "The remaining notes are on the crystal's structure and ground state.", "At its size, the gap in r²SCAN+rVV10 is typically 20 to 40% too narrow, by our tests, and can be under half the real one."]}, "run_times": {"this_property": ["r²SCAN DFPT Raman tensors and χ⁽²⁾ with their ground state (4 atoms, 100 k-points, 800-point k-mesh for the density and further k-points of its own for the field's response): 73 s on 16 vCPUs (AMD EPYC).", "r²SCAN+rVV10 finite-difference Γ-point phonons with their ground state (4 atoms, 450 k-points): 99 s on 16 vCPUs (Intel Xeon).", "r²SCAN DFPT permittivity and Born charges with their ground state (4 atoms, 450 k-points, 1,440-point k-mesh for the density and further k-points of its own for the field's response): 44 s on 4 vCPUs (AMD EPYC).", "Together these used 49 vCPU-minutes."]}}